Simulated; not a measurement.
{"formula": "BiSb3Te6", "space_group": "Cm", "property": "point defect", "of": {"defect": "Pm on Bi's site"}, "method": {"name": "r²SCAN+rVV10 supercell at one k-point, searched from several starting structures in PBEsol, corrected for its size, and set against HSE06's band edges, with the 4f electrons of Pm held in the core, as many as Pm³⁺ has", "program": "VASP 6.6.1, with our DFT code for the band edges and the permittivity, and pydefect 0.10.1 for the correction", "known_error": "This sort of defect wasn't checked systematically, but donors' levels deeper than 0.1 eV were 0.4 eV from measured ones on average, and anion vacancies' 0.6 eV; any level at which the 4f shell of Pm gains or loses an electron is missing, and so is any charge that needs one; formation energies were 0.5 eV off for Schottky and Frenkel pairs, nearly all in halides, and a like calculation of neutral oxygen vacancies was 0.8 eV off."}, "notes": ["The 4f electrons of Pm are held in the core, so any band edge, level or trapping that they would bring is left out.", "An electron that might trap itself beside it wasn't sought. Only the nearest neighbours are listed, so longer bonds may be left out.", "The remaining notes are on the crystal's structure and ground state.", "The ground state's two gaps alone don't show whether spin–orbit coupling has inverted the bands.", "Without spin–orbit coupling, the gap in r²SCAN+rVV10 of a compound of Pb, Bi or Po can be far wider than the real one, as it is in PbTe and Bi₂Te₃.", "With spin–orbit coupling a gap in r²SCAN+rVV10 is usually too narrow, unless the bands are inverted, so it needn't be nearer the real one than the gap without."], "caution": "Some of these results are doubtful; see the notes after them.", "structure": {"cell": {"a": 20.88, "b": 4.313, "c": 7.473, "beta": 96.87}, "sites": [["Bi", "2a", 0, 0, 0], ["Sb", "2a", 0.1931, 0, 0.3981], ["Sb", "2a", 0.4961, 0, 0.5022], ["Sb", "2a", 0.6881, 0, 0.8981], ["Te", "2a", 0.095, 0, 0.6962], ["Te", "2a", 0.2715, 0, 0.0896], ["Te", "2a", 0.4147, 0, 0.7988], ["Te", "2a", 0.5965, 0, 0.2028], ["Te", "2a", 0.7718, 0, 0.5937], ["Te", "2a", 0.9153, 0, 0.3132]], "relaxed_in": "r²SCAN+rVV10", "starting_structure": "a calculated one from the Alexandria database"}, "values": {"host_band_gap_eV": 0.52, "stable_charges": [0], "transition_levels": [], "formation_energy_with_fermi_level_at_valence_band_top_eV": {"0": 0.75}, "formation_energy_with_fermi_level_in_mid_gap_eV": 0.75, "growth_for_these_energies": {"favours_the_defect": "most", "chemical_potentials_from_elements_at_0_K_eV": {"Pm": -4.04, "Bi": -0.41}, "in_equilibrium_with": ["solid Sb₂Te₃ from the Materials Project", "solid Sb₈Te₉", "solid Pm₂Te₅ (structure by analogy)"]}}, "ground_state": {"method": "r²SCAN+rVV10", "program": "our DFT code", "energy_above_hull_meV_per_atom": 0, "magnetic_order": "none"}, "notes_on_the_results": {"notes": ["Charges from +2 to −2 were calculated, in a supercell of 50 atoms whose images lie 11.4 Å apart. There, at one mean-value k-point, away from Γ, VASP relaxed 13 defect structures with PBEsol, and then, with r²SCAN+rVV10, the best at each charge that the defect held. A relaxation stops, often at its first step in the second functional, once it is predicted to gain under 4 meV more in the first or 8 meV in the second, and that gain is counted. One that runs out of steps may have up to 50 meV left. The size correction (after Kumagai and Oba) uses a static permittivity of 24 to 196 by axis, from our DFT code's perturbation theory with r²SCAN. That functional gives this crystal a direct gap of only 0.38 eV, so the permittivity is a rough one, from a coarse k-mesh that avoids the points of high symmetry.", "Aligned by the mean electrostatic potential, HSE06's valence-band top lies 0.12 eV below r²SCAN+rVV10's, and its conduction-band bottom 0.04 eV above r²SCAN+rVV10's, whose gap is 0.35 eV with the supercell's settings. These values leave out spin–orbit coupling, which narrows the ground state's gap by 0.29 eV. Unless it is said below, a deep level stays put while those edges move, so its depth changes by that edge's shift.", "The defect is neutral at every Fermi level, with no level in the gap.", "At a charge of 0, it has 6 Te at 3.16 Å, where Bi had 6 Te at 3.07 to 3.21 Å."]}, "run_times": {"this_property": ["Our DFT code, r²SCAN single point, 2 runs (10 atoms): 8 s (36 k-points) and 26 s (135 k-points) on 4 vCPUs (AMD EPYC).", "Our DFT code, r²SCAN single point with band energies (10 atoms, 80 k-points, bands at 130 k-points): 25 s on 16 vCPUs (AMD EPYC).", "Our DFT code, r²SCAN single point with band energies, 3 runs (10 atoms): from 19 s (64 k-points, bands at 4 k-points) to 23 s (80 k-points, bands at 5 k-points) on 4 vCPUs (AMD EPYC), summing to 63 s.", "Our DFT code, HSE06 single point with band energies (10 atoms, 64 k-points, bands at 6 k-points): 6.8 min on 16 vCPUs (AMD EPYC).", "Our DFT code, r²SCAN DFPT permittivity and Born charges with their ground state (10 atoms, 25 k-points): 2.1 min on 16 vCPUs (AMD EPYC).", "Our DFT code, r²SCAN DFPT Γ-point phonons with their ground state (10 atoms, 25 k-points): 9.8 min on 16 vCPUs (AMD EPYC).", "pydefect, finite-size charge corrections, 12 runs: 2 to 3 s each on 4 vCPUs (Intel Xeon), summing to 27 s.", "Its runs, timed or not, include those on the perfect crystal, and any on an element, but not those behind its hull of competing phases."]}}